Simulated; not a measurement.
{"material": "amorphous In₀.₇Hf₀.₃O₁.₆₅ on 4H-SiC", "family": "amorphous insulators on GaN and silicon carbide", "design": {"channel": "4H-SiC", "host": "In", "guest": "Hf", "share": 0.3, "nitrogen": 0}, "what": "one periodic stack of amorphous In₀.₇Hf₀.₃O₁.₆₅ and 4H-SiC(0001), with two interfaces", "formula": "Hf12In28C120H24O78Si120", "method": "Quenched from the melt with the learned potential PET-MAD, and partly relaxed in r²SCAN with the channel's inner planes held. The barriers use this stack's line-up, HSE06 edges for the channel, and dielectric-dependent PBE0 edges for the vibrating glass. The channel is two mirrored halves, whose backs are capped with hydrogen and face each other across a gap.", "check_against_measurements": {"summary": "Barriers for holes were compared with 18 photoemission values from three groups, mostly of simple oxides on GaN. A change of insulator within one group's values was 0.63 eV off, against 1.03 eV for predicting no change, but among the metal oxides alone it was hardly better than predicting no change. Barriers for electrons failed the same check (1.6 eV off, no better than no change), and oxynitrides, the interface's own dipole and the other properties are unchecked.", "properties": {"barrier for holes": {"bar": "missed, with an error in a change of 0.63 eV, where 0.5 was allowed and predicting no change gives 1.03", "least_change_taken_as_resolved": "0.65 eV"}}, "failed": {"barrier for electrons": "an error in a change of 1.63 eV, against a bar of 0.50 and 1.60 for predicting no change"}}, "known_limit": "Against 12 measured cases on GaN and SiC, ten of this method's conduction edges were within about 0.8 eV, as often high as low. MgO's was about 3 eV too low, and that of an oxide of Al and Ti 1.5 eV too high. So a change in the barrier for electrons between insulators was no better than predicting none.", "caveats": ["By our own rule, a cell is partly crystallised if its cations' strongest Bragg peak is over half a perfect crystal's. Glassy ones have 0.15 to 0.4 of it, and some lie between.", "The hybrid's gaps of these glasses can miss those of real films by about 2 eV either way. Silica's is 9.9 eV against a measured 8.9 (Afanas'ev and Stesmans, 2000), and MgO's barriers on GaN are 2.3 eV for holes and 0.1 for electrons, against a measured 1.2 and 2.8 (Supardan and colleagues, 2019)."], "quench_ps": 13.8, "partly_crystallised": false, "strongest_bragg_peak_of_the_cations": 0.331, "barriers_ev": {"electrons": -1.531, "holes": 1.996}, "r2scan_gap_at_one_k_point_ev": 1.0, "largest_force_left_ev_angstrom": 0.229, "structure_from_learned_potential": {"lattice_angstrom": [[9.228, 5.328, 0.0], [-9.228, 5.328, 0.0], [0.0, 0.0, 45.638]], "sites_fractional": [["Si", 0.0009, 0.5013, 0.6007], ["Si", 0.1662, 0.8368, 0.599], ["Si", 0.9996, 0.003, 0.5997], ["Si", 0.1686, 0.3348, 0.6026], ["Si", 0.3346, 0.6681, 0.6], ["Si", 0.3309, 0.1669, 0.5999], ["Si", 0.5013, 0.5021, 0.5999], ["Si", 0.6682, 0.8363, 0.6006], ["Si", 0.5004, 0.0036, 0.6023], ["Si", 0.6721, 0.3404, 0.6008], ["Si", 0.8349, 0.6709, 0.5996], ["Si", 0.8314, 0.1684, 0.6022], ["C", 0.1674, 0.6685, 0.5869], ["C", 0.3349, 0.0025, 0.5866], ["C", 0.1661, 0.1693, 0.5866], ["C", 0.3331, 0.5003, 0.5869], ["C", 0.5013, 0.8369, 0.5874], ["C", 0.5009, 0.3345, 0.5872], ["C", 0.6668, 0.6692, 0.5866], ["C", 0.8329, 0.0031, 0.5872], ["C", 0.6668, 0.1695, 0.5877], ["C", 0.8366, 0.5043, 0.5861], ["C", 0.0003, 0.8373, 0.5859], ["C", 0.0008, 0.3336, 0.5881], ["Si", 0.1666, 0.6667, 0.5454], ["Si", 0.3341, 0.0006, 0.5454], ["Si", 0.1664, 0.1674, 0.5454], ["Si", 0.3329, 0.4996, 0.5455], ["Si", 0.5003, 0.8343, 0.5457], ["Si", 0.5002, 0.3334, 0.5456], ["Si", 0.6664, 0.6671, 0.5453], ["Si", 0.833, 0.0008, 0.5456], ["Si", 0.6666, 0.1669, 0.546], ["Si", 0.8339, 0.5005, 0.5452], ["Si", 0.0, 0.8341, 0.5449], ["Si", 0.0001, 0.333, 0.5461], ["C", 0.1667, 0.5, 0.5316], ["C", 0.3333, 0.8333, 0.5316], ["C", 0.1667, 1.0, 0.5316], ["C", 0.3333, 0.3333, 0.5316], ["C", 0.5, 0.6667, 0.5316], ["C", 0.5, 0.1667, 0.5316], ["C", 0.6667, 0.5, 0.5316], ["C", 0.8333, 0.8333, 0.5316], ["C", 0.6667, 1.0, 0.5316], ["C", 0.8333, 0.3333, 0.5316], ["C", 0.0, 0.6667, 0.5316], ["C", 0.0, 0.1667, 0.5316], ["Si", 0.1667, 0.5, 0.4901], ["Si", 0.3333, 0.8333, 0.4901], ["Si", 0.1667, 1.0, 0.4901], ["Si", 0.3333, 0.3333, 0.4901], ["Si", 0.5, 0.6667, 0.4901], ["Si", 0.5, 0.1667, 0.4901], ["Si", 0.6667, 0.5, 0.4901], ["Si", 0.8333, 0.8333, 0.4901], ["Si", 0.6667, 1.0, 0.4901], ["Si", 0.8333, 0.3333, 0.4901], ["Si", 0.0, 0.6667, 0.4901], ["Si", 0.0, 0.1667, 0.4901], ["C", 0.1667, 0.6667, 0.4763], ["C", 0.3333, 0.0, 0.4763], ["C", 0.1667, 0.1667, 0.4763], ["C", 0.3333, 0.5, 0.4763], ["C", 0.5, 0.8333, 0.4763], ["C", 0.5, 0.3333, 0.4763], ["C", 0.6667, 0.6667, 0.4763], ["C", 0.8333, 0.0, 0.4763], ["C", 0.6667, 0.1667, 0.4763], ["C", 0.8333, 0.5, 0.4763], ["C", 0.0, 0.8333, 0.4763], ["C", 0.0, 0.3333, 0.4763], ["Si", 0.1667, 0.6667, 0.4349], ["Si", 0.3333, 0.0, 0.4349], ["Si", 0.1667, 0.1667, 0.4349], ["Si", 0.3333, 0.5, 0.4349], ["Si", 0.5, 0.8333, 0.4349], ["Si", 0.5, 0.3333, 0.4349], ["Si", 0.6667, 0.6667, 0.4349], ["Si", 0.8333, 0.0, 0.4349], ["Si", 0.6667, 0.1667, 0.4349], ["Si", 0.8333, 0.5, 0.4349], ["Si", 0.0, 0.8333, 0.4349], ["Si", 0.0, 0.3333, 0.4349], ["C", 1.0, 0.5, 0.4213], ["C", 0.1667, 0.8333, 0.4213], ["C", 0.0, 0.0, 0.4213], ["C", 0.1667, 0.3333, 0.4213], ["C", 0.3333, 0.6667, 0.4213], ["C", 0.3333, 0.1667, 0.4213], ["C", 0.5, 0.5, 0.4213], ["C", 0.6667, 0.8333, 0.4213], ["C", 0.5, 1.0, 0.4213], ["C", 0.6667, 0.3333, 0.4213], ["C", 0.8333, 0.6667, 0.4213], ["C", 0.8333, 0.1667, 0.4213], ["Si", 1.0, 0.5, 0.3798], ["Si", 0.1667, 0.8333, 0.3798], ["Si", 0.0, 0.0, 0.3798], ["Si", 0.1667, 0.3333, 0.3798], ["Si", 0.3333, 0.6667, 0.3798], ["Si", 0.3333, 0.1667, 0.3798], ["Si", 0.5, 0.5, 0.3798], ["Si", 0.6667, 0.8333, 0.3798], ["Si", 0.5, 1.0, 0.3798], ["Si", 0.6667, 0.3333, 0.3798], ["Si", 0.8333, 0.6667, 0.3798], ["Si", 0.8333, 0.1667, 0.3798], ["C", 0.1667, 0.6667, 0.366], ["C", 0.3333, 0.0, 0.366], ["C", 0.1667, 0.1667, 0.366], ["C", 0.3333, 0.5, 0.366], ["C", 0.5, 0.8333, 0.366], ["C", 0.5, 0.3333, 0.366], ["C", 0.6667, 0.6667, 0.366], ["C", 0.8333, 0.0, 0.366], ["C", 0.6667, 0.1667, 0.366], ["C", 0.8333, 0.5, 0.366], ["C", 0.0, 0.8333, 0.366], ["C", 0.0, 0.3333, 0.366], ["H", 0.1667, 0.6667, 0.3425], ["H", 0.3333, 0.0, 0.3425], ["H", 0.1667, 0.1667, 0.3425], ["H", 0.3333, 0.5, 0.3425], ["H", 0.5, 0.8333, 0.3425], ["H", 0.5, 0.3333, 0.3425], ["H", 0.6667, 0.6667, 0.3425], ["H", 0.8333, 0.0, 0.3425], ["H", 0.6667, 0.1667, 0.3425], ["H", 0.8333, 0.5, 0.3425], ["H", 0.0, 0.8333, 0.3425], ["H", 0.0, 0.3333, 0.3425], ["Si", 0.9994, 0.4977, 0.9971], ["Si", 0.1668, 0.8344, 0.999], ["Si", 0.9983, 0.9992, 0.9999], ["Si", 0.1638, 0.3307, 0.9994], ["Si", 0.3283, 0.6609, 0.9962], ["Si", 0.3307, 0.1658, 0.0006], ["Si", 0.4989, 0.5044, 0.0014], ["Si", 0.6661, 0.8374, 0.9993], ["Si", 0.497, 0.9995, 0.9994], ["Si", 0.6609, 0.3326, 0.9988], ["Si", 0.8305, 0.6664, 0.9998], ["Si", 0.8296, 0.1677, 0.999], ["C", 0.1646, 0.6655, 0.0117], ["C", 0.3307, 0.9995, 0.0141], ["C", 0.1642, 0.1652, 0.0137], ["C", 0.3296, 0.4991, 0.0136], ["C", 0.4953, 0.8302, 0.0121], ["C", 0.4971, 0.3342, 0.0138], ["C", 0.6673, 0.6703, 0.014], ["C", 0.8328, 0.0021, 0.0135], ["C", 0.6635, 0.1674, 0.0132], ["C", 0.8322, 0.499, 0.0121], ["C", 0.9987, 0.8322, 0.0131], ["C", 0.9981, 0.3336, 0.0131], ["Si", 0.1665, 0.6662, 0.054], ["Si", 0.3328, 0.9997, 0.0551], ["Si", 0.1661, 0.1665, 0.055], ["Si", 0.3323, 0.5002, 0.0548], ["Si", 0.4986, 0.8321, 0.0542], ["Si", 0.4995, 0.3333, 0.0551], ["Si", 0.6671, 0.6677, 0.0552], ["Si", 0.8333, 0.0006, 0.0548], ["Si", 0.6662, 0.1669, 0.0546], ["Si", 0.8336, 0.4996, 0.0543], ["Si", 0.9999, 0.8331, 0.0548], ["Si", 0.9997, 0.3338, 0.0545], ["C", 0.1667, 0.5, 0.0688], ["C", 0.3333, 0.8333, 0.0688], ["C", 0.1667, 1.0, 0.0688], ["C", 0.3333, 0.3333, 0.0688], ["C", 0.5, 0.6667, 0.0688], ["C", 0.5, 0.1667, 0.0688], ["C", 0.6667, 0.5, 0.0688], ["C", 0.8333, 0.8333, 0.0688], ["C", 0.6667, 1.0, 0.0688], ["C", 0.8333, 0.3333, 0.0688], ["C", 0.0, 0.6667, 0.0688], ["C", 0.0, 0.1667, 0.0688], ["Si", 0.1667, 0.5, 0.1103], ["Si", 0.3333, 0.8333, 0.1103], ["Si", 0.1667, 1.0, 0.1103], ["Si", 0.3333, 0.3333, 0.1103], ["Si", 0.5, 0.6667, 0.1103], ["Si", 0.5, 0.1667, 0.1103], ["Si", 0.6667, 0.5, 0.1103], ["Si", 0.8333, 0.8333, 0.1103], ["Si", 0.6667, 1.0, 0.1103], ["Si", 0.8333, 0.3333, 0.1103], ["Si", 0.0, 0.6667, 0.1103], ["Si", 0.0, 0.1667, 0.1103], ["C", 0.1667, 0.6667, 0.1242], ["C", 0.3333, 0.0, 0.1242], ["C", 0.1667, 0.1667, 0.1242], ["C", 0.3333, 0.5, 0.1242], ["C", 0.5, 0.8333, 0.1242], ["C", 0.5, 0.3333, 0.1242], ["C", 0.6667, 0.6667, 0.1242], ["C", 0.8333, 0.0, 0.1242], ["C", 0.6667, 0.1667, 0.1242], ["C", 0.8333, 0.5, 0.1242], ["C", 0.0, 0.8333, 0.1242], ["C", 0.0, 0.3333, 0.1242], ["Si", 0.1667, 0.6667, 0.1655], ["Si", 0.3333, 0.0, 0.1655], ["Si", 0.1667, 0.1667, 0.1655], ["Si", 0.3333, 0.5, 0.1655], ["Si", 0.5, 0.8333, 0.1655], ["Si", 0.5, 0.3333, 0.1655], ["Si", 0.6667, 0.6667, 0.1655], ["Si", 0.8333, 0.0, 0.1655], ["Si", 0.6667, 0.1667, 0.1655], ["Si", 0.8333, 0.5, 0.1655], ["Si", 0.0, 0.8333, 0.1655], ["Si", 0.0, 0.3333, 0.1655], ["C", 1.0, 0.5, 0.1792], ["C", 0.1667, 0.8333, 0.1792], ["C", 0.0, 0.0, 0.1792], ["C", 0.1667, 0.3333, 0.1792], ["C", 0.3333, 0.6667, 0.1792], ["C", 0.3333, 0.1667, 0.1792], ["C", 0.5, 0.5, 0.1792], ["C", 0.6667, 0.8333, 0.1792], ["C", 0.5, 1.0, 0.1792], ["C", 0.6667, 0.3333, 0.1792], ["C", 0.8333, 0.6667, 0.1792], ["C", 0.8333, 0.1667, 0.1792], ["Si", 1.0, 0.5, 0.2207], ["Si", 0.1667, 0.8333, 0.2207], ["Si", 0.0, 0.0, 0.2207], ["Si", 0.1667, 0.3333, 0.2207], ["Si", 0.3333, 0.6667, 0.2207], ["Si", 0.3333, 0.1667, 0.2207], ["Si", 0.5, 0.5, 0.2207], ["Si", 0.6667, 0.8333, 0.2207], ["Si", 0.5, 1.0, 0.2207], ["Si", 0.6667, 0.3333, 0.2207], ["Si", 0.8333, 0.6667, 0.2207], ["Si", 0.8333, 0.1667, 0.2207], ["C", 0.1667, 0.6667, 0.2345], ["C", 0.3333, 0.0, 0.2345], ["C", 0.1667, 0.1667, 0.2345], ["C", 0.3333, 0.5, 0.2345], ["C", 0.5, 0.8333, 0.2345], ["C", 0.5, 0.3333, 0.2345], ["C", 0.6667, 0.6667, 0.2345], ["C", 0.8333, 0.0, 0.2345], ["C", 0.6667, 0.1667, 0.2345], ["C", 0.8333, 0.5, 0.2345], ["C", 0.0, 0.8333, 0.2345], ["C", 0.0, 0.3333, 0.2345], ["H", 0.1667, 0.6667, 0.2579], ["H", 0.3333, 0.0, 0.2579], ["H", 0.1667, 0.1667, 0.2579], ["H", 0.3333, 0.5, 0.2579], ["H", 0.5, 0.8333, 0.2579], ["H", 0.5, 0.3333, 0.2579], ["H", 0.6667, 0.6667, 0.2579], ["H", 0.8333, 0.0, 0.2579], ["H", 0.6667, 0.1667, 0.2579], ["H", 0.8333, 0.5, 0.2579], ["H", 0.0, 0.8333, 0.2579], ["H", 0.0, 0.3333, 0.2579], ["Hf", 0.8629, 0.0349, 0.7898], ["O", 0.2689, 0.9394, 0.691], ["In", 0.6197, 0.1914, 0.7719], ["In", 0.3047, 0.7536, 0.7768], ["O", 0.9795, 0.4469, 0.8514], ["O", 0.9587, 0.9111, 0.7957], ["Hf", 0.3797, 0.3375, 0.6668], ["Hf", 0.1468, 0.6609, 0.8367], ["In", 0.7761, 0.7495, 0.7304], ["O", 0.6778, 0.81, 0.6972], ["O", 0.2911, 0.4053, 0.7511], ["O", 0.3341, 0.4341, 0.9116], ["O", 0.8259, 0.3581, 0.6865], ["O", 0.3674, 0.4069, 0.8372], ["O", 0.8385, 0.6739, 0.635], ["O", 0.999, 0.9927, 0.9636], ["In", 0.818, 0.4661, 0.936], ["O", 0.7048, 0.8957, 0.8227], ["O", 0.5799, 0.0801, 0.7122], ["O", 0.5063, 0.5207, 0.9659], ["O", 0.1637, 0.8436, 0.6347], ["O", 0.825, 0.1655, 0.6386], ["O", 0.1748, 0.3348, 0.639], ["O", 0.5638, 0.7271, 0.8859], ["O", 0.9781, 0.8883, 0.697], ["O", 0.1957, 0.5899, 0.8952], ["In", 0.3987, 0.1201, 0.7173], ["O", 0.4563, 0.7271, 0.7538], ["In", 0.654, 0.6951, 0.9359], ["O", 0.3146, 0.2334, 0.7907], ["O", 0.9974, 0.0034, 0.6359], ["In", 0.583, 0.9, 0.7263], ["O", 0.0126, 0.2686, 0.9098], ["In", 0.9202, 0.3816, 0.804], ["O", 0.0292, 0.1805, 0.7645], ["In", 0.4477, 0.3512, 0.9372], ["In", 0.6047, 0.166, 0.8881], ["O", 0.0014, 0.2358, 0.8197], ["In", 0.3084, 0.5782, 0.7229], ["O", 0.916, 0.6407, 0.9071], ["In", 0.953, 0.2401, 0.8662], ["O", 0.9363, 0.1408, 0.6935], ["O", 0.2578, 0.0722, 0.8354], ["Hf", 0.0989, 0.7964, 0.7221], ["O", 0.4836, 0.001, 0.9643], ["Hf", 0.8394, 0.5434, 0.8672], ["O", 0.6151, 0.4169, 0.8575], ["O", 0.8337, 0.8825, 0.912], ["O", 0.4082, 0.7584, 0.6925], ["Hf", 0.5676, 0.9812, 0.8273], ["O", 0.3092, 0.6339, 0.9605], ["O", 0.7651, 0.9332, 0.7526], ["Hf", 0.7669, 0.8748, 0.8659], ["Hf", 0.3475, 0.0125, 0.9361], ["Hf", 0.4522, 0.2676, 0.8308], ["O", 0.9205, 0.6834, 0.7465], ["In", 0.5135, 0.6803, 0.6644], ["O", 0.1204, 0.4071, 0.705], ["In", 0.9917, 0.8222, 0.9351], ["O", 0.8221, 0.1691, 0.9636], ["O", 0.1688, 0.7925, 0.8023], ["O", 0.4492, 0.9582, 0.9044], ["O", 0.4198, 0.5024, 0.6927], ["O", 0.1719, 0.8494, 0.9627], ["Hf", 0.0993, 0.2295, 0.7235], ["In", 0.9995, 0.3308, 0.6657], ["In", 0.8178, 0.6865, 0.8022], ["O", 0.751, 0.5714, 0.6984], ["O", 0.5337, 0.1335, 0.8444], ["In", 0.635, 0.1781, 0.667], ["O", 0.5906, 0.3387, 0.7978], ["In", 0.1487, 0.9969, 0.6642], ["O", 0.6634, 0.6195, 0.7685], ["O", 0.7432, 0.1426, 0.8014], ["O", 0.7883, 0.3596, 0.8951], ["In", 0.4852, 0.414, 0.766], ["O", 0.1678, 0.5339, 0.8007], ["O", 0.4488, 0.1962, 0.9104], ["O", 0.3327, 0.1641, 0.9643], ["O", 0.0004, 0.4913, 0.9604], ["O", 0.8266, 0.6653, 0.963], ["O", 0.6931, 0.3595, 0.6363], ["O", 0.6749, 0.8378, 0.6369], ["O", 0.8379, 0.348, 0.7608], ["In", 0.1166, 0.9625, 0.8678], ["O", 0.5001, 0.2604, 0.6811], ["In", 0.4869, 0.5035, 0.8762], ["O", 0.4717, 0.9774, 0.7871], ["In", 0.2682, 0.7765, 0.6642], ["O", 0.7851, 0.7078, 0.8501], ["O", 0.72, 0.0575, 0.8676], ["In", 0.186, 0.9961, 0.7923], ["O", 0.1904, 0.6882, 0.7374], ["O", 0.6744, 0.8503, 0.9636], ["O", 0.1593, 0.3237, 0.9638], ["O", 0.9994, 0.4987, 0.6368], ["O", 0.6261, 0.5201, 0.9123], ["Hf", 0.1802, 0.4659, 0.9311], ["In", 0.7966, 0.4524, 0.7287], ["O", 0.4986, 0.5015, 0.636], ["In", 0.3908, 0.7621, 0.8892], ["O", 0.8939, 0.5584, 0.8183], ["In", 0.8445, 0.9519, 0.6696], ["O", 0.0558, 0.7475, 0.8592], ["O", 0.6473, 0.3388, 0.963], ["O", 0.3738, 0.7936, 0.8423], ["O", 0.0523, 0.666, 0.6847], ["O", 0.2283, 0.1876, 0.6963], ["O", 0.2265, 0.9853, 0.747], ["O", 0.167, 0.9629, 0.9104], ["O", 0.4971, 0.0048, 0.6384], ["Hf", 0.8579, 0.5477, 0.6646], ["O", 0.3148, 0.1664, 0.6357], ["In", 0.2066, 0.3524, 0.7996], ["In", 0.9076, 0.0831, 0.9364], ["O", 0.9719, 0.0371, 0.8631], ["O", 0.3387, 0.6681, 0.6359], ["O", 0.5595, 0.3015, 0.74]]}, "structure_after_r2scan": {"lattice_angstrom": [[9.228, 5.328, 0.0], [-9.228, 5.328, 0.0], [0.0, 0.0, 45.638]], "sites_fractional": [["Si", 0.0017, 0.4991, 0.6006], ["Si", 0.1668, 0.8345, 0.5995], ["Si", 0.0007, 0.001, 0.6003], ["Si", 0.1691, 0.3328, 0.6026], ["Si", 0.3355, 0.6658, 0.6002], ["Si", 0.3317, 0.1653, 0.5999], ["Si", 0.5014, 0.4996, 0.6001], ["Si", 0.6689, 0.8342, 0.6012], ["Si", 0.4999, 0.0002, 0.6019], ["Si", 0.6723, 0.3403, 0.6002], ["Si", 0.8358, 0.6691, 0.6002], ["Si", 0.8319, 0.1668, 0.6018], ["C", 0.1683, 0.6668, 0.5872], ["C", 0.3347, 0.0003, 0.5868], ["C", 0.1666, 0.1673, 0.5869], ["C", 0.3339, 0.4987, 0.5871], ["C", 0.502, 0.8345, 0.5875], ["C", 0.5009, 0.333, 0.5871], ["C", 0.6676, 0.6673, 0.5871], ["C", 0.8337, 0.0012, 0.5876], ["C", 0.6666, 0.168, 0.5878], ["C", 0.8378, 0.5037, 0.5862], ["C", 0.0008, 0.8354, 0.5864], ["C", 0.0014, 0.3319, 0.588], ["Si", 0.1668, 0.6665, 0.5454], ["Si", 0.3339, 0.0002, 0.5453], ["Si", 0.1664, 0.1669, 0.5455], ["Si", 0.333, 0.4993, 0.5456], ["Si", 0.5005, 0.8337, 0.5457], ["Si", 0.5, 0.333, 0.5454], ["Si", 0.6666, 0.6667, 0.5455], ["Si", 0.8333, 0.0003, 0.5457], ["Si", 0.6665, 0.1666, 0.5458], ["Si", 0.8343, 0.5007, 0.5452], ["Si", 0.0, 0.8337, 0.5451], ["Si", 0.0003, 0.3327, 0.5459], ["C", 0.1667, 0.5, 0.5316], ["C", 0.3333, 0.8333, 0.5316], ["C", 0.1667, 1.0, 0.5316], ["C", 0.3333, 0.3333, 0.5316], ["C", 0.5, 0.6667, 0.5316], ["C", 0.5, 0.1667, 0.5316], ["C", 0.6667, 0.5, 0.5316], ["C", 0.8333, 0.8333, 0.5316], ["C", 0.6667, 1.0, 0.5316], ["C", 0.8333, 0.3333, 0.5316], ["C", 0.0, 0.6667, 0.5316], ["C", 0.0, 0.1667, 0.5316], ["Si", 0.1667, 0.5, 0.4901], ["Si", 0.3333, 0.8333, 0.4901], ["Si", 0.1667, 1.0, 0.4901], ["Si", 0.3333, 0.3333, 0.4901], ["Si", 0.5, 0.6667, 0.4901], ["Si", 0.5, 0.1667, 0.4901], ["Si", 0.6667, 0.5, 0.4901], ["Si", 0.8333, 0.8333, 0.4901], ["Si", 0.6667, 1.0, 0.4901], ["Si", 0.8333, 0.3333, 0.4901], ["Si", 0.0, 0.6667, 0.4901], ["Si", 0.0, 0.1667, 0.4901], ["C", 0.1667, 0.6667, 0.4763], ["C", 0.3333, 0.0, 0.4763], ["C", 0.1667, 0.1667, 0.4763], ["C", 0.3333, 0.5, 0.4763], ["C", 0.5, 0.8333, 0.4763], ["C", 0.5, 0.3333, 0.4763], ["C", 0.6667, 0.6667, 0.4763], ["C", 0.8333, 0.0, 0.4763], ["C", 0.6667, 0.1667, 0.4763], ["C", 0.8333, 0.5, 0.4763], ["C", 0.0, 0.8333, 0.4763], ["C", 0.0, 0.3333, 0.4763], ["Si", 0.1667, 0.6667, 0.4349], ["Si", 0.3333, 0.0, 0.4349], ["Si", 0.1667, 0.1667, 0.4349], ["Si", 0.3333, 0.5, 0.4349], ["Si", 0.5, 0.8333, 0.4349], ["Si", 0.5, 0.3333, 0.4349], ["Si", 0.6667, 0.6667, 0.4349], ["Si", 0.8333, 0.0, 0.4349], ["Si", 0.6667, 0.1667, 0.4349], ["Si", 0.8333, 0.5, 0.4349], ["Si", 0.0, 0.8333, 0.4349], ["Si", 0.0, 0.3333, 0.4349], ["C", 1.0, 0.5, 0.4213], ["C", 0.1667, 0.8333, 0.4213], ["C", 0.0, 0.0, 0.4213], ["C", 0.1667, 0.3333, 0.4213], ["C", 0.3333, 0.6667, 0.4213], ["C", 0.3333, 0.1667, 0.4213], ["C", 0.5, 0.5, 0.4213], ["C", 0.6667, 0.8333, 0.4213], ["C", 0.5, 1.0, 0.4213], ["C", 0.6667, 0.3333, 0.4213], ["C", 0.8333, 0.6667, 0.4213], ["C", 0.8333, 0.1667, 0.4213], ["Si", 1.0, 0.5, 0.3798], ["Si", 0.1667, 0.8333, 0.3798], ["Si", 0.0, 0.0, 0.3798], ["Si", 0.1667, 0.3333, 0.3798], ["Si", 0.3333, 0.6667, 0.3798], ["Si", 0.3333, 0.1667, 0.3798], ["Si", 0.5, 0.5, 0.3798], ["Si", 0.6667, 0.8333, 0.3798], ["Si", 0.5, 1.0, 0.3798], ["Si", 0.6667, 0.3333, 0.3798], ["Si", 0.8333, 0.6667, 0.3798], ["Si", 0.8333, 0.1667, 0.3798], ["C", 0.1667, 0.6667, 0.366], ["C", 0.3333, 0.0, 0.366], ["C", 0.1667, 0.1667, 0.366], ["C", 0.3333, 0.5, 0.366], ["C", 0.5, 0.8333, 0.366], ["C", 0.5, 0.3333, 0.366], ["C", 0.6667, 0.6667, 0.366], ["C", 0.8333, 0.0, 0.366], ["C", 0.6667, 0.1667, 0.366], ["C", 0.8333, 0.5, 0.366], ["C", 0.0, 0.8333, 0.366], ["C", 0.0, 0.3333, 0.366], ["H", 0.1667, 0.6667, 0.3425], ["H", 0.3333, 0.0, 0.3425], ["H", 0.1667, 0.1667, 0.3425], ["H", 0.3333, 0.5, 0.3425], ["H", 0.5, 0.8333, 0.3425], ["H", 0.5, 0.3333, 0.3425], ["H", 0.6667, 0.6667, 0.3425], ["H", 0.8333, 0.0, 0.3425], ["H", 0.6667, 0.1667, 0.3425], ["H", 0.8333, 0.5, 0.3425], ["H", 0.0, 0.8333, 0.3425], ["H", 0.0, 0.3333, 0.3425], ["Si", 0.0001, 0.4963, 0.9977], ["Si", 0.1672, 0.833, 0.9998], ["Si", 0.999, 0.9977, 0.0003], ["Si", 0.1643, 0.3296, 0.0001], ["Si", 0.3283, 0.6592, 0.9963], ["Si", 0.3307, 0.1637, 0.001], ["Si", 0.4989, 0.5028, 0.0016], ["Si", 0.6667, 0.836, 0.9995], ["Si", 0.4975, 0.998, 0.0001], ["Si", 0.6613, 0.3313, 0.9997], ["Si", 0.831, 0.6648, 0.0003], ["Si", 0.8299, 0.1667, 0.9995], ["C", 0.1655, 0.6644, 0.0118], ["C", 0.3314, 0.9982, 0.0144], ["C", 0.1647, 0.1641, 0.0138], ["C", 0.3301, 0.4982, 0.0136], ["C", 0.4958, 0.8286, 0.0121], ["C", 0.497, 0.333, 0.0139], ["C", 0.6673, 0.6689, 0.014], ["C", 0.8333, 0.001, 0.0135], ["C", 0.6638, 0.1661, 0.0135], ["C", 0.8327, 0.4976, 0.0124], ["C", 0.999, 0.8309, 0.0134], ["C", 0.9987, 0.3322, 0.0133], ["Si", 0.1667, 0.666, 0.0541], ["Si", 0.3328, 0.9995, 0.0553], ["Si", 0.1662, 0.1663, 0.0552], ["Si", 0.3324, 0.5001, 0.0549], ["Si", 0.4985, 0.8316, 0.0542], ["Si", 0.4993, 0.333, 0.0552], ["Si", 0.667, 0.6675, 0.0552], ["Si", 0.8333, 0.0003, 0.0549], ["Si", 0.6662, 0.1666, 0.0549], ["Si", 0.8337, 0.4993, 0.0545], ["Si", 0.9999, 0.8328, 0.055], ["Si", 0.9997, 0.3334, 0.0547], ["C", 0.1667, 0.5, 0.0688], ["C", 0.3333, 0.8333, 0.0688], ["C", 0.1667, 1.0, 0.0688], ["C", 0.3333, 0.3333, 0.0688], ["C", 0.5, 0.6667, 0.0688], ["C", 0.5, 0.1667, 0.0688], ["C", 0.6667, 0.5, 0.0688], ["C", 0.8333, 0.8333, 0.0688], ["C", 0.6667, 1.0, 0.0688], ["C", 0.8333, 0.3333, 0.0688], ["C", 0.0, 0.6667, 0.0688], ["C", 0.0, 0.1667, 0.0688], ["Si", 0.1667, 0.5, 0.1103], ["Si", 0.3333, 0.8333, 0.1103], ["Si", 0.1667, 1.0, 0.1103], ["Si", 0.3333, 0.3333, 0.1103], ["Si", 0.5, 0.6667, 0.1103], ["Si", 0.5, 0.1667, 0.1103], ["Si", 0.6667, 0.5, 0.1103], ["Si", 0.8333, 0.8333, 0.1103], ["Si", 0.6667, 1.0, 0.1103], ["Si", 0.8333, 0.3333, 0.1103], ["Si", 0.0, 0.6667, 0.1103], ["Si", 0.0, 0.1667, 0.1103], ["C", 0.1667, 0.6667, 0.1242], ["C", 0.3333, 0.0, 0.1242], ["C", 0.1667, 0.1667, 0.1242], ["C", 0.3333, 0.5, 0.1242], ["C", 0.5, 0.8333, 0.1242], ["C", 0.5, 0.3333, 0.1242], ["C", 0.6667, 0.6667, 0.1242], ["C", 0.8333, 0.0, 0.1242], ["C", 0.6667, 0.1667, 0.1242], ["C", 0.8333, 0.5, 0.1242], ["C", 0.0, 0.8333, 0.1242], ["C", 0.0, 0.3333, 0.1242], ["Si", 0.1667, 0.6667, 0.1655], ["Si", 0.3333, 0.0, 0.1655], ["Si", 0.1667, 0.1667, 0.1655], ["Si", 0.3333, 0.5, 0.1655], ["Si", 0.5, 0.8333, 0.1655], ["Si", 0.5, 0.3333, 0.1655], ["Si", 0.6667, 0.6667, 0.1655], ["Si", 0.8333, 0.0, 0.1655], ["Si", 0.6667, 0.1667, 0.1655], ["Si", 0.8333, 0.5, 0.1655], ["Si", 0.0, 0.8333, 0.1655], ["Si", 0.0, 0.3333, 0.1655], ["C", 1.0, 0.5, 0.1792], ["C", 0.1667, 0.8333, 0.1792], ["C", 0.0, 0.0, 0.1792], ["C", 0.1667, 0.3333, 0.1792], ["C", 0.3333, 0.6667, 0.1792], ["C", 0.3333, 0.1667, 0.1792], ["C", 0.5, 0.5, 0.1792], ["C", 0.6667, 0.8333, 0.1792], ["C", 0.5, 1.0, 0.1792], ["C", 0.6667, 0.3333, 0.1792], ["C", 0.8333, 0.6667, 0.1792], ["C", 0.8333, 0.1667, 0.1792], ["Si", 1.0, 0.5, 0.2207], ["Si", 0.1667, 0.8333, 0.2207], ["Si", 0.0, 0.0, 0.2207], ["Si", 0.1667, 0.3333, 0.2207], ["Si", 0.3333, 0.6667, 0.2207], ["Si", 0.3333, 0.1667, 0.2207], ["Si", 0.5, 0.5, 0.2207], ["Si", 0.6667, 0.8333, 0.2207], ["Si", 0.5, 1.0, 0.2207], ["Si", 0.6667, 0.3333, 0.2207], ["Si", 0.8333, 0.6667, 0.2207], ["Si", 0.8333, 0.1667, 0.2207], ["C", 0.1667, 0.6667, 0.2345], ["C", 0.3333, 0.0, 0.2345], ["C", 0.1667, 0.1667, 0.2345], ["C", 0.3333, 0.5, 0.2345], ["C", 0.5, 0.8333, 0.2345], ["C", 0.5, 0.3333, 0.2345], ["C", 0.6667, 0.6667, 0.2345], ["C", 0.8333, 0.0, 0.2345], ["C", 0.6667, 0.1667, 0.2345], ["C", 0.8333, 0.5, 0.2345], ["C", 0.0, 0.8333, 0.2345], ["C", 0.0, 0.3333, 0.2345], ["H", 0.1667, 0.6667, 0.2579], ["H", 0.3333, 0.0, 0.2579], ["H", 0.1667, 0.1667, 0.2579], ["H", 0.3333, 0.5, 0.2579], ["H", 0.5, 0.8333, 0.2579], ["H", 0.5, 0.3333, 0.2579], ["H", 0.6667, 0.6667, 0.2579], ["H", 0.8333, 0.0, 0.2579], ["H", 0.6667, 0.1667, 0.2579], ["H", 0.8333, 0.5, 0.2579], ["H", 0.0, 0.8333, 0.2579], ["H", 0.0, 0.3333, 0.2579], ["Hf", 0.8688, 0.0138, 0.7914], ["O", 0.275, 0.9331, 0.6918], ["In", 0.6213, 0.1633, 0.7699], ["In", 0.3023, 0.7284, 0.7799], ["O", 0.9838, 0.4221, 0.8523], ["O", 0.9718, 0.8972, 0.7982], ["Hf", 0.3941, 0.3289, 0.6676], ["Hf", 0.1631, 0.6289, 0.8434], ["In", 0.7799, 0.7329, 0.7306], ["O", 0.6786, 0.7943, 0.6981], ["O", 0.2901, 0.3838, 0.7507], ["O", 0.338, 0.4277, 0.9129], ["O", 0.8272, 0.3459, 0.6857], ["O", 0.3689, 0.3886, 0.8382], ["O", 0.8417, 0.6712, 0.636], ["O", 0.0016, 0.9911, 0.9641], ["In", 0.8206, 0.4632, 0.9371], ["O", 0.7134, 0.8844, 0.8246], ["O", 0.5825, 0.0659, 0.7257], ["O", 0.5057, 0.5175, 0.966], ["O", 0.166, 0.8389, 0.6354], ["O", 0.8242, 0.1657, 0.6383], ["O", 0.1749, 0.331, 0.639], ["O", 0.5724, 0.7139, 0.8882], ["O", 0.983, 0.8772, 0.6975], ["O", 0.2087, 0.5811, 0.8891], ["In", 0.4034, 0.1084, 0.7189], ["O", 0.4526, 0.7002, 0.7559], ["In", 0.6562, 0.688, 0.9367], ["O", 0.3146, 0.2152, 0.792], ["O", 0.0005, 0.0006, 0.6367], ["In", 0.5828, 0.8757, 0.7295], ["O", 0.0158, 0.2591, 0.911], ["In", 0.9193, 0.3617, 0.8055], ["O", 0.0269, 0.1601, 0.7642], ["In", 0.4577, 0.3454, 0.9386], ["In", 0.6128, 0.1578, 0.89], ["O", 0.0019, 0.2126, 0.82], ["In", 0.3083, 0.5622, 0.7236], ["O", 0.9248, 0.6363, 0.9082], ["In", 0.9603, 0.2187, 0.8672], ["O", 0.9399, 0.1291, 0.6933], ["O", 0.2681, 0.0517, 0.837], ["Hf", 0.1076, 0.785, 0.7231], ["O", 0.4849, 0.9973, 0.9649], ["Hf", 0.8399, 0.5335, 0.8683], ["O", 0.6132, 0.4027, 0.8584], ["O", 0.837, 0.8765, 0.9134], ["O", 0.4118, 0.7508, 0.694], ["Hf", 0.5751, 0.969, 0.8287], ["O", 0.308, 0.6295, 0.9601], ["O", 0.7668, 0.9065, 0.7545], ["Hf", 0.7752, 0.8608, 0.8675], ["Hf", 0.3486, 0.0064, 0.9369], ["Hf", 0.458, 0.2495, 0.8317], ["O", 0.9365, 0.6891, 0.7499], ["In", 0.5131, 0.6716, 0.6647], ["O", 0.1176, 0.3939, 0.7063], ["In", 0.9949, 0.8193, 0.9359], ["O", 0.8218, 0.169, 0.964], ["O", 0.1629, 0.7618, 0.8052], ["O", 0.4542, 0.9509, 0.9059], ["O", 0.4232, 0.4924, 0.6929], ["O", 0.1735, 0.8462, 0.9634], ["Hf", 0.1029, 0.2168, 0.7242], ["In", 0.0052, 0.3211, 0.6658], ["In", 0.8569, 0.6701, 0.7961], ["O", 0.765, 0.5625, 0.7], ["O", 0.5458, 0.1234, 0.8462], ["In", 0.6457, 0.1794, 0.6624], ["O", 0.5861, 0.303, 0.7976], ["In", 0.1534, 0.9919, 0.6647], ["O", 0.6714, 0.5963, 0.7681], ["O", 0.7461, 0.1221, 0.8006], ["O", 0.7919, 0.3539, 0.8967], ["In", 0.4866, 0.3962, 0.7677], ["O", 0.1756, 0.5149, 0.804], ["O", 0.4544, 0.1892, 0.9112], ["O", 0.3323, 0.1586, 0.9646], ["O", 0.0028, 0.4888, 0.961], ["O", 0.8277, 0.6627, 0.9636], ["O", 0.6916, 0.3618, 0.6359], ["O", 0.6747, 0.8344, 0.6377], ["O", 0.8426, 0.34, 0.7618], ["In", 0.1157, 0.9333, 0.8674], ["O", 0.5092, 0.2435, 0.6822], ["In", 0.4885, 0.4886, 0.8773], ["O", 0.4651, 0.9548, 0.7902], ["In", 0.2781, 0.7761, 0.6642], ["O", 0.8001, 0.6991, 0.8549], ["O", 0.7276, 0.0457, 0.8697], ["In", 0.2006, 0.9733, 0.7942], ["O", 0.1934, 0.6741, 0.7391], ["O", 0.6777, 0.8484, 0.9636], ["O", 0.1613, 0.3237, 0.9642], ["O", 0.9993, 0.4927, 0.6369], ["O", 0.6328, 0.5117, 0.9133], ["Hf", 0.1817, 0.4556, 0.9317], ["In", 0.7905, 0.4243, 0.728], ["O", 0.4999, 0.4947, 0.6365], ["In", 0.4076, 0.7584, 0.8916], ["O", 0.8709, 0.521, 0.8203], ["In", 0.846, 0.9363, 0.6705], ["O", 0.0607, 0.7196, 0.8595], ["O", 0.6476, 0.337, 0.9637], ["O", 0.3906, 0.7815, 0.8442], ["O", 0.0616, 0.6582, 0.6852], ["O", 0.2363, 0.1805, 0.6963], ["O", 0.2316, 0.9715, 0.748], ["O", 0.1707, 0.9502, 0.9101], ["O", 0.4959, 0.9979, 0.6383], ["Hf", 0.869, 0.5459, 0.6643], ["O", 0.3212, 0.1642, 0.636], ["In", 0.2091, 0.3323, 0.8015], ["In", 0.8978, 0.0714, 0.9378], ["O", 0.9817, 0.0224, 0.8642], ["O", 0.3411, 0.6634, 0.6363], ["O", 0.5621, 0.295, 0.7398]]}, "definitions": "The barrier for holes is the channel's valence edge less the insulator's, and that for electrons is the insulator's conduction edge less the channel's. By our own rule, the glass's valence edge passes over one filled level for every 20 anions, which in oxides usually puts it 0.2 to 0.7 eV under the highest, and with nitrogen can put it further. Its conduction edge passes over up to as many empty levels that are spread over fewer than ten atoms.", "run_times": ["r²SCAN and HSE06 on the channel's crystal (8 atoms): 8 s on 16 vCPUs (Intel Xeon).", "melt, quench and vibrations of the glass with PET-MAD, 6 runs (106 atoms): 1,119 to 2,034 s each on 4 vCPUs (AMD EPYC, Intel Xeon).", "r²SCAN relaxation of the glass in the DFT code, 6 runs (106 atoms): 276 to 663 s each on 16 vCPUs (AMD EPYC, Intel Xeon).", "levels of the glass in the DFT code, once with HSE06 and twice with dielectric-dependent PBE0, 6 runs (106 atoms): 383 to 657 s each on 16 vCPUs (AMD EPYC, Intel Xeon).", "melt and quench of the insulator on the channel with PET-MAD, 10 runs (286 atoms): 1,077 to 3,033 s each on 16 vCPUs (AMD EPYC).", "r²SCAN relaxation of the stack in the DFT code, 10 runs (382 atoms): 238 to 387 s each on 16 vCPUs (AMD EPYC, Intel Xeon)."]}